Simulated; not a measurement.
{"case": "Zn in place of Ge or Si at the interface of Ge on Si₀.₂₅Ge₀.₇₅(001)", "method": "The results below are calculated by density functional theory, and not measured. Each follows the name of its functional. The learned potential PET-MAD relaxed 233 starting structures. From its lowest and displacements of the best, r²SCAN in our DFT code (PAW, 500 eV, Gaussian smearing of 0.1 eV) relaxed 23 to 0.02 eV/Å on a shifted 3×3 k-mesh, and gave the listed sites' values on 7×7. The cell keeps the clean superlattice's size. HSE06, also in our DFT code, ran on the whole cell at r²SCAN's structures. Its value is its difference from r²SCAN on 2×2, added to r²SCAN's. Taking that on 2×2 with another shift instead moves the energies and shifts that are given by up to 0.01 eV. For 4 of HSE06's sites our DFT code warned that a state with a gap or unpaired electrons might lie lower, which wasn't pursued. Band edges are the bulk crystal's in the same functional, placed in the cell by the potential at its atoms. For the lower density, only each region's lowest site, and any undistorted rival of a distorted one, were relaxed again by r²SCAN in a wider cell, with spin where they had it and values on 4×4. The meshes leave a change of under about 0.03 eV between the densities unresolved. A site has spin only where a moment is given. Nothing has spin–orbit coupling.", "check_against_measurements": "Eight partition energies, of B, P and As between Si or Ge and SiGe and of Be and Zn at junctions on GaAs and InP, were compared with values worked out from measured concentrations, after scaling to the measured alloy where that differed. r²SCAN had the preferred side right in all eight and missed them by 0.05 eV (root mean square), and HSE06 by 0.07 eV, against 0.12 eV for guessing no preference. Arsenic was tested only against Ge, and the values on Si are means over two ordered alloys, of which that with 25% Ge gave P no preference. No measurement tested the segregation energies to the interface itself, the shifts, the offsets, any interstitial, any other dopant or host, or any other sort of junction.", "numerical_checks": "In 13 cases at such junctions, r²SCAN single points in VASP came within 0.02 eV of our DFT code's for one segregation energy each and any shift, and a finer k-mesh moved those by up to 0.02 eV. A longer search found no lower site for that energy. In eight more, with Li, Na, Cu, Br, Tl, Pb, Sc and Cd, r²SCAN in VASP came within 0.03 eV.", "limits": "This is one ordered interface at 0 K, with one dopant atom in each cell. It has no steps, dislocations, vacancies, clusters or second phases, which can dominate a real sample, and nothing tests whether so much of the dopant would dissolve.", "interface": "Calculated figures here are r²SCAN's, unless another method is named. The cell is a coherent (001) superlattice of 28 Å of Si₀.₂₅Ge₀.₇₅ and 29 Å of Ge, in the diamond structure, at r²SCAN's lattice constant of Si₀.₂₅Ge₀.₇₅ (a = 5.610 Å). The Ge is compressed by 1.2% in the plane. The Si₀.₂₅Ge₀.₇₅ is an ordered stand-in for the random alloy, in which every atom has one Si and three Ge neighbours. Its planes come in pairs, alternately of pure Ge and half Si, and it ends at both faces in one plane of pure Ge. The atoms and the period were relaxed in r²SCAN from the ideal lattice's sites. No intermixed or stepped interface was tried, and there are no dislocations.", "definitions": "The segregation energy is that of the cell with Zn on the lowest site found at the interface, less that with it on the lowest found in one side's interior, both in place of Ge or Si. It is negative where the dopant prefers the interface, which reaches from about 3.7 Å under the boundary to 2.9 Å over it. The boundary is the height at which Si₀.₂₅Ge₀.₇₅, below, meets Ge. The energies in sites count from that lowest site at the interface. Every cell is neutral and has one dopant, so in an interior too the dopants form a sheet. Its carriers can pass to the other side, 1 to 2 nm away, so that reference isn't a bulk crystal's at a set Fermi level. The shift is the rise that the dopant gives to the bands of Ge against those of Si₀.₂₅Ge₀.₇₅, from the electrostatic potential at each side's deep atoms, followed along its slope to the boundary. Only one of the cell's two interfaces is doped. An offset is the edge of Ge less that of Si₀.₂₅Ge₀.₇₅. Zn was also tried as an interstitial, with DFT only where the potential put that near the lowest. Sites that replace different atoms are compared at the chemical potentials that the crystals SiGe₃ and Ge set.", "warnings": ["The alloy is one ordered arrangement. In r²SCAN two such alloys on Si departed from a steady trend with Ge by about 0.1 eV in the conduction offset and 0.06 eV in donors' energies, so smaller values needn't have a random alloy's sign."], "dopant_density_in_1e14_per_cm2": 1.59, "segregation_energy_eV": {"from the interior of Si₀.₂₅Ge₀.₇₅": {"r2SCAN": -0.16, "HSE06": -0.15}, "from the interior of Ge": {"r2SCAN": 0.04, "HSE06": 0.05}}, "band_offset_shift_eV": {"r2SCAN": null, "HSE06": null}, "lowest_site_at_the_interface": {"relaxed_in": "r2SCAN", "place": "the second atomic layer of Ge", "sort": "in place of Ge", "height_over_the_boundary_A": 2.1, "neighbours": "4 Ge at 2.41 Å", "replaces_atom": 85}, "partition_energy_eV": {"inside Ge less inside Si₀.₂₅Ge₀.₇₅": {"r2SCAN": -0.2, "HSE06": -0.2}}, "band_offsets_eV": {"r2SCAN": {"clean": {"valence": 0.2, "conduction": 0.07}}, "HSE06": {"clean": {"valence": 0.21, "conduction": 0.06}}}, "at_a_lower_density_in_r2SCAN": {"dopant_density_in_1e14_per_cm2": 0.79, "segregation_energy_eV": {"from the interior of Si₀.₂₅Ge₀.₇₅": -0.19, "from the interior of Ge": 0.06}, "band_offset_shift_eV": null, "neighbours_at_the_interface": "4 Ge at 2.39 to 2.40 Å"}, "sites": [{"relaxed_in": "r2SCAN", "place": "the interior of Si₀.₂₅Ge₀.₇₅", "sort": "in place of Ge", "height_over_the_boundary_A": -16.1, "neighbours": "1 Si at 2.36 Å and 3 Ge at 2.41 to 2.43 Å", "replaces_atom": 33, "counts_as_the_interface": false, "energy_eV": {"r2SCAN": 0.19}}, {"relaxed_in": "r2SCAN", "place": "the interior of Si₀.₂₅Ge₀.₇₅", "sort": "in place of Si", "height_over_the_boundary_A": -14.7, "neighbours": "1 Si at 2.36 Å and 3 Ge at 2.41 to 2.43 Å", "replaces_atom": 37, "counts_as_the_interface": false, "energy_eV": {"r2SCAN": 0.16, "HSE06": 0.15}}, {"relaxed_in": "r2SCAN", "place": "the sixth atomic layer of Si₀.₂₅Ge₀.₇₅", "sort": "in place of Si", "height_over_the_boundary_A": -7.8, "neighbours": "1 Si at 2.35 Å and 3 Ge at 2.41 to 2.42 Å", "replaces_atom": 57, "counts_as_the_interface": false, "energy_eV": {"r2SCAN": 0.16}}, {"relaxed_in": "r2SCAN", "place": "the third atomic layer of Si₀.₂₅Ge₀.₇₅", "sort": "in place of Si", "height_over_the_boundary_A": -3.5, "neighbours": "1 Si at 2.35 Å and 3 Ge at 2.40 to 2.42 Å", "replaces_atom": 69, "counts_as_the_interface": true, "energy_eV": {"r2SCAN": 0.14}, "band_offset_shift_eV": {"r2SCAN": null}}, {"relaxed_in": "r2SCAN", "place": "the second atomic layer of Si₀.₂₅Ge₀.₇₅", "sort": "in place of Si", "height_over_the_boundary_A": -2.2, "neighbours": "1 Si at 2.35 Å and 3 Ge at 2.41 to 2.42 Å", "replaces_atom": 73, "counts_as_the_interface": true, "energy_eV": {"r2SCAN": 0.12}, "band_offset_shift_eV": {"r2SCAN": null}}, {"relaxed_in": "r2SCAN", "place": "the first atomic layer of Si₀.₂₅Ge₀.₇₅", "sort": "in place of Ge", "height_over_the_boundary_A": -0.8, "neighbours": "1 Si at 2.35 Å and 3 Ge at 2.40 to 2.43 Å", "replaces_atom": 77, "counts_as_the_interface": true, "energy_eV": {"r2SCAN": 0.12}, "band_offset_shift_eV": {"r2SCAN": null}}, {"relaxed_in": "r2SCAN", "place": "the first atomic layer of Ge", "sort": "in place of Ge", "height_over_the_boundary_A": 0.7, "neighbours": "4 Ge at 2.41 Å", "replaces_atom": 81, "counts_as_the_interface": true, "energy_eV": {"r2SCAN": 0.02, "HSE06": 0.02}, "band_offset_shift_eV": {"r2SCAN": null, "HSE06": null}}, {"relaxed_in": "r2SCAN", "place": "the second atomic layer of Ge", "sort": "in place of Ge", "height_over_the_boundary_A": 2.1, "neighbours": "4 Ge at 2.41 Å", "replaces_atom": 85, "counts_as_the_interface": true, "energy_eV": {"r2SCAN": 0.0, "HSE06": 0.0}, "band_offset_shift_eV": {"r2SCAN": null, "HSE06": null}}, {"relaxed_in": "r2SCAN", "place": "the interior of Ge", "sort": "in place of Ge", "height_over_the_boundary_A": 13.6, "neighbours": "4 Ge at 2.40 to 2.41 Å", "replaces_atom": 117, "counts_as_the_interface": false, "energy_eV": {"r2SCAN": -0.04, "HSE06": -0.05}}], "change_in_an_electrons_potential_energy": {"about": "In r²SCAN, with the dopant on that lowest site: the median over the other atoms in slices of 4 Å, against the deep atoms of Si₀.₂₅Ge₀.₇₅.", "height_over_the_boundary_A": [-26, -22, -18, -14, -11, -6, -2, 2, 6, 10, 14, 18, 22, 26], "eV": [-0.05, -0.04, -0.02, 0.0, 0.02, 0.08, 0.2, 0.27, 0.15, 0.03, -0.03, -0.06, -0.07, -0.06]}, "why_null": ["For r²SCAN's shift, HSE06's shift, the lower density's shift and a shift in sites: the doped cell has a partly filled band or bent bands, so that the shift depends on where it's read."], "structures": {"about": "Cartesian positions in Å, both relaxed in r²SCAN. The doped one has the lowest site at the interface, and began from PET-MAD's relaxed structure. Atoms count from 1.", "cell": [[7.9337, 0.0, 0.0], [0.0, 7.9337, 0.0], [0.0, 0.0, 56.6369]], "boundary_z": 28.04, "clean": ["Ge 3.970 2.015 0.713", "Ge 0.004 5.982 0.713", "Ge 3.971 5.920 0.713", "Ge 0.004 1.953 0.713", "Si 0.030 0.001 2.122", "Si 3.997 3.967 2.122", "Ge 3.938 0.001 2.108", "Ge -0.028 3.967 2.108", "Si 1.968 0.000 3.495", "Si 5.935 3.967 3.495", "Ge 5.970 0.001 3.479", "Ge 2.004 3.967 3.479", "Ge 1.986 1.965 4.889", "Ge 5.952 5.932 4.889", "Ge 1.985 5.969 4.889", "Ge 5.952 2.003 4.889", "Ge 3.969 2.007 6.322", "Ge 0.002 5.974 6.322", "Ge 3.969 5.927 6.322", "Ge 0.002 1.960 6.322", "Si 0.023 0.000 7.724", "Si 3.990 3.967 7.724", "Ge 3.944 0.000 7.723", "Ge -0.023 3.967 7.723", "Si 1.964 0.000 9.097", "Si 5.931 3.967 9.097", "Ge 5.973 0.000 9.094", "Ge 2.006 3.967 9.094", "Ge 1.984 1.962 10.497", "Ge 5.951 5.929 10.497", "Ge 1.984 5.972 10.497", "Ge 5.950 2.005 10.497", "Ge 3.967 2.005 11.931", "Ge 0.001 5.972 11.931", "Ge 3.967 5.928 11.930", "Ge 0.000 1.961 11.930", "Si 0.020 0.000 13.332", "Si 3.988 3.967 13.331", "Ge 3.945 0.000 13.333", "Ge -0.022 3.967 13.333", "Si 1.962 0.000 14.704", "Si 5.929 3.967 14.705", "Ge 5.972 -0.001 14.704", "Ge 2.006 3.966 14.704", "Ge 1.983 1.961 16.106", "Ge 5.949 5.928 16.106", "Ge 1.982 5.972 16.105", "Ge 5.949 2.005 16.106", "Ge 3.966 2.004 17.539", "Ge -0.001 5.971 17.539", "Ge 3.966 5.928 17.539", "Ge -0.001 1.961 17.539", "Si 0.019 0.000 18.939", "Si 3.986 3.966 18.939", "Ge 3.944 -0.001 18.942", "Ge -0.023 3.966 18.942", "Si 1.960 -0.001 20.312", "Si 5.927 3.966 20.312", "Ge 5.972 -0.001 20.313", "Ge 2.005 3.966 20.313", "Ge 1.981 1.960 21.714", "Ge 5.948 5.926 21.714", "Ge 1.981 5.973 21.714", "Ge 5.948 2.006 21.714", "Ge 3.964 2.002 23.147", "Ge -0.003 5.969 23.147", "Ge 3.964 5.931 23.147", "Ge -0.003 1.964 23.147", "Si 0.015 0.000 24.541", "Si 3.982 3.966 24.541", "Ge 3.946 -0.001 24.557", "Ge -0.021 3.966 24.557", "Si 1.952 -0.001 25.914", "Si 5.919 3.966 25.914", "Ge 5.978 -0.001 25.928", "Ge 2.011 3.966 25.929", "Ge 1.978 1.952 27.324", "Ge 5.945 5.919 27.324", "Ge 1.978 5.980 27.323", "Ge 5.945 2.013 27.323", "Ge 3.962 1.975 28.755", "Ge -0.005 5.942 28.755", "Ge 3.962 5.959 28.755", "Ge -0.005 1.992 28.755", "Ge -0.013 0.000 30.176", "Ge 3.954 3.967 30.176", "Ge 3.972 0.000 30.192", "Ge 0.005 3.967 30.192", "Ge 1.976 0.000 31.605", "Ge 5.943 3.967 31.606", "Ge 5.951 0.000 31.622", "Ge 1.984 3.967 31.621", "Ge 1.980 1.980 33.043", "Ge 5.947 5.946 33.044", "Ge 1.980 5.954 33.043", "Ge 5.947 1.987 33.043", "Ge 3.964 1.982 34.473", "Ge -0.003 5.949 34.473", "Ge 3.964 5.952 34.473", "Ge -0.003 1.985 34.473", "Ge -0.004 0.001 35.902", "Ge 3.963 3.967 35.901", "Ge 3.966 0.000 35.904", "Ge -0.001 3.967 35.904", "Ge 1.981 0.000 37.332", "Ge 5.948 3.967 37.331", "Ge 5.949 0.000 37.334", "Ge 1.982 3.967 37.334", "Ge 1.982 1.983 38.762", "Ge 5.948 5.950 38.762", "Ge 1.981 5.951 38.762", "Ge 5.948 1.984 38.762", "Ge 3.965 1.984 40.192", "Ge -0.002 5.950 40.192", "Ge 3.965 5.951 40.192", "Ge -0.002 1.984 40.192", "Ge -0.001 0.000 41.621", "Ge 3.966 3.967 41.622", "Ge 3.966 0.000 41.622", "Ge -0.001 3.967 41.622", "Ge 1.983 0.001 43.051", "Ge 5.950 3.967 43.052", "Ge 5.950 0.001 43.051", "Ge 1.983 3.968 43.051", "Ge 1.983 1.985 44.481", "Ge 5.950 5.951 44.481", "Ge 1.983 5.951 44.481", "Ge 5.950 1.984 44.481", "Ge 3.966 1.984 45.911", "Ge 0.000 5.951 45.911", "Ge 3.966 5.950 45.911", "Ge 0.000 1.983 45.911", "Ge 0.001 0.000 47.342", "Ge 3.968 3.967 47.342", "Ge 3.966 0.001 47.340", "Ge 0.000 3.967 47.340", "Ge 1.985 0.001 48.772", "Ge 5.952 3.968 48.772", "Ge 5.949 0.001 48.769", "Ge 1.983 3.968 48.769", "Ge 1.984 1.986 50.200", "Ge 5.951 5.953 50.200", "Ge 1.985 5.950 50.200", "Ge 5.951 1.983 50.200", "Ge 3.968 1.988 51.630", "Ge 0.001 5.955 51.630", "Ge 3.968 5.947 51.630", "Ge 0.001 1.980 51.630", "Ge 0.006 0.001 53.068", "Ge 3.972 3.967 53.068", "Ge 3.965 0.000 53.051", "Ge -0.002 3.968 53.052", "Ge 1.995 0.001 54.497", "Ge 5.961 3.967 54.498", "Ge 5.944 0.001 54.481", "Ge 1.976 3.968 54.481", "Ge 1.987 1.993 55.918", "Ge 5.954 5.960 55.918", "Ge 1.987 5.942 55.918", "Ge 5.954 1.975 55.918"], "doped": ["Ge 3.983 2.023 0.702", "Ge 0.016 5.990 0.702", "Ge 3.982 5.928 0.702", "Ge 0.016 1.962 0.702", "Si 0.042 0.009 2.112", "Si 4.009 3.976 2.112", "Ge 3.950 0.009 2.097", "Ge -0.017 3.976 2.097", "Si 1.979 0.009 3.484", "Si 5.946 3.976 3.484", "Ge 5.982 0.009 3.469", "Ge 2.015 3.976 3.469", "Ge 1.996 1.974 4.878", "Ge 5.963 5.940 4.878", "Ge 1.996 5.978 4.878", "Ge 5.963 2.011 4.878", "Ge 3.980 2.015 6.311", "Ge 0.013 5.982 6.311", "Ge 3.979 5.936 6.311", "Ge 0.013 1.969 6.311", "Si 0.033 0.009 7.712", "Si 4.000 3.976 7.713", "Ge 3.955 0.009 7.711", "Ge -0.012 3.976 7.711", "Si 1.974 0.009 9.085", "Si 5.941 3.976 9.085", "Ge 5.983 0.009 9.082", "Ge 2.016 3.976 9.082", "Ge 1.994 1.971 10.485", "Ge 5.961 5.938 10.485", "Ge 1.994 5.981 10.485", "Ge 5.961 2.014 10.485", "Ge 3.977 2.014 11.918", "Ge 0.010 5.981 11.918", "Ge 3.977 5.937 11.918", "Ge 0.010 1.970 11.918", "Si 0.030 0.009 13.319", "Si 3.997 3.976 13.318", "Ge 3.954 0.009 13.320", "Ge -0.013 3.976 13.320", "Si 1.972 0.009 14.692", "Si 5.938 3.976 14.691", "Ge 5.981 0.009 14.691", "Ge 2.015 3.976 14.690", "Ge 1.992 1.971 16.092", "Ge 5.958 5.937 16.092", "Ge 1.992 5.981 16.092", "Ge 5.958 2.015 16.092", "Ge 3.975 2.014 17.526", "Ge 0.008 5.979 17.524", "Ge 3.975 5.937 17.526", "Ge 0.008 1.972 17.524", "Si 0.027 0.009 18.921", "Si 3.994 3.976 18.928", "Ge 3.953 0.009 18.929", "Ge -0.014 3.976 18.929", "Si 1.966 0.009 20.294", "Si 5.936 3.976 20.299", "Ge 5.983 0.009 20.297", "Ge 2.012 3.976 20.301", "Ge 1.986 1.967 21.699", "Ge 5.959 5.938 21.700", "Ge 1.986 5.985 21.699", "Ge 5.959 2.014 21.700", "Ge 3.972 2.003 23.125", "Ge 0.006 5.981 23.136", "Ge 3.972 5.949 23.125", "Ge 0.006 1.971 23.136", "Si 0.022 0.009 24.538", "Si 3.990 3.976 24.502", "Ge 3.954 0.009 24.547", "Ge -0.012 3.976 24.546", "Si 1.963 0.009 25.908", "Si 5.913 3.976 25.879", "Ge 5.982 0.009 25.923", "Ge 2.033 3.975 25.896", "Ge 1.972 1.974 27.311", "Ge 5.966 5.913 27.308", "Ge 1.972 5.976 27.311", "Ge 5.966 2.038 27.308", "Ge 3.970 1.975 28.738", "Ge -0.001 5.992 28.742", "Ge 3.970 5.975 28.738", "Ge -0.001 1.959 28.742", "Zn 0.006 0.009 30.155", "Ge 3.965 3.975 30.158", "Ge 3.986 0.008 30.198", "Ge 0.015 3.976 30.144", "Ge 1.949 0.008 31.583", "Ge 5.963 3.975 31.585", "Ge 6.005 0.008 31.596", "Ge 1.985 3.975 31.600", "Ge 2.011 1.975 33.020", "Ge 5.948 5.969 33.019", "Ge 2.011 5.975 33.020", "Ge 5.948 1.982 33.019", "Ge 3.979 2.006 34.475", "Ge 0.012 5.954 34.443", "Ge 3.979 5.944 34.475", "Ge 0.012 1.996 34.443", "Ge 0.011 0.008 35.870", "Ge 3.980 3.975 35.911", "Ge 3.981 0.008 35.881", "Ge 0.014 3.975 35.880", "Ge 1.992 0.008 37.310", "Ge 5.973 3.975 37.324", "Ge 5.967 0.008 37.312", "Ge 1.988 3.975 37.324", "Ge 1.995 1.988 38.746", "Ge 5.967 5.961 38.746", "Ge 1.995 5.962 38.746", "Ge 5.967 1.989 38.746", "Ge 3.981 1.991 40.174", "Ge 0.014 5.962 40.179", "Ge 3.981 5.960 40.174", "Ge 0.014 1.989 40.179", "Ge 0.014 0.008 41.612", "Ge 3.981 3.975 41.603", "Ge 3.981 0.008 41.605", "Ge 0.014 3.975 41.605", "Ge 1.999 0.008 43.039", "Ge 5.964 3.975 43.035", "Ge 5.963 0.008 43.038", "Ge 1.998 3.975 43.035", "Ge 1.998 1.993 44.467", "Ge 5.964 5.958 44.467", "Ge 1.998 5.958 44.467", "Ge 5.964 1.992 44.467", "Ge 3.981 1.993 45.898", "Ge 0.014 5.959 45.897", "Ge 3.981 5.958 45.898", "Ge 0.014 1.992 45.897", "Ge 0.015 0.008 47.329", "Ge 3.982 3.975 47.331", "Ge 3.981 0.008 47.327", "Ge 0.014 3.975 47.327", "Ge 1.999 0.009 48.759", "Ge 5.967 3.976 48.760", "Ge 5.963 0.009 48.757", "Ge 1.996 3.975 48.757", "Ge 1.998 1.993 50.189", "Ge 5.965 5.961 50.189", "Ge 1.998 5.958 50.189", "Ge 5.965 1.990 50.189", "Ge 3.981 1.996 51.619", "Ge 0.015 5.963 51.619", "Ge 3.981 5.955 51.619", "Ge 0.015 1.988 51.619", "Ge 0.019 0.009 53.057", "Ge 3.986 3.976 53.057", "Ge 3.978 0.009 53.041", "Ge 0.011 3.976 53.040", "Ge 2.007 0.009 54.487", "Ge 5.974 3.976 54.487", "Ge 5.956 0.009 54.471", "Ge 1.989 3.976 54.470", "Ge 1.999 2.001 55.908", "Ge 5.966 5.968 55.908", "Ge 1.999 5.950 55.908", "Ge 5.966 1.983 55.908"]}, "run_times": ["r²SCAN relaxation in our DFT code, 24 runs (160 atoms): 164 to 700 s each on 16 vCPUs (AMD EPYC).", "search of the dopant's sites with the learned potential PET-MAD (160 atoms): 441 s on 16 vCPUs (AMD EPYC).", "r²SCAN single point in our DFT code, 12 runs (2 to 160 atoms): 6 to 107 s each on 16 vCPUs (AMD EPYC).", "r²SCAN single point in our DFT code, 19 runs (160 atoms): 227 to 429 s each on 32 vCPUs (AMD EPYC).", "HSE06 single point in our DFT code, 10 runs (160 atoms): 149 to 230 s each on 32 vCPUs (AMD EPYC).", "HSE06 single point in our DFT code, 2 runs (2 to 8 atoms): 11 to 18 s each on 16 vCPUs (AMD EPYC).", "r²SCAN relaxation in our DFT code, 4 runs (320 atoms): 189 to 492 s each on 32 vCPUs (AMD EPYC).", "r²SCAN single point in our DFT code, 4 runs (320 atoms): 200 to 379 s each on 60 vCPUs (Intel Xeon).", "r²SCAN band edges of a bulk crystal in our DFT code, 4 runs (2 to 8 atoms): 4 to 10 s each on 16 vCPUs (AMD EPYC).", "HSE06 band edges of a bulk crystal in our DFT code, 2 runs (2 to 8 atoms): 7 to 23 s each on 16 vCPUs (AMD EPYC)."]}